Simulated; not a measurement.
{"formula": "ZrMnIr2", "space_group": "P4/mmm", "property": "optical response and colour of a metal", "method": {"name": "r²SCAN", "program": "dft", "known_error": "In our tests on 21 metals, its reflectance near 633 nm missed the measured one by 4 percentage points in the median, but by 19 to 28 in copper, TiN and AuAl₂, and in an earlier test by 38 in VN."}, "notes": ["The spectrum is that of independent particles, without local fields or spin–orbit coupling. The free electrons' damping isn't calculated, but taken as 0.1 eV. The transitions between bands are smeared by 0.1 eV, and their lifetimes, which would smooth peaks and dips, are left out.", "A reflectance is a flat surface's at normal incidence, and the colour is that of its mirror reflection in daylight. They and ε are means over polarisations. The film is free-standing and has that mean ε, and the sunlight is AM1.5G. The sphere is far smaller than the wavelength, and a value for a range is a mean over photon energy. The dip is the lowest clear local minimum from 390 to 750 nm, and its place is only rough.", "These are the figures of the magnetic order that is given, and can change much with that order. The plasma energy and colour can be far off if the moments are false.", "The lowest plasmon is taken as the first energy at which ε₁ rises through zero with an ε₂ under 2, or under 5 if that zero is sharp. The strongest peak of energy loss can lie far higher. Over 8 eV ε₁ often grazes zero, so the plasmon can be many eV wide, and another zero could have counted. Its energy hasn't been tested against measurement.", "The remaining notes are on the crystal's structure and ground state.", "r²SCAN can give a metal moments that are too large, or that the real one lacks, and can choose the wrong order."], "structure": {"cell": {"a": 4.192, "c": 3.596}, "sites": [["Zr", "1a", 0, 0, 0], ["Mn", "1c", 0.5, 0.5, 0], ["Ir", "2e", 0, 0.5, 0.5]], "relaxed_in": "r²SCAN", "starting_structure": "a calculated one from the Alexandria database"}, "values": {"unscreened_plasma_energy_of_free_electrons_eV": 4.41, "polarisation_of_plasmon_and_onset": "along c", "lowest_plasmon_eV": 13.97, "interband_onset_eV": null, "reflectance_percent": {"450 nm": 58, "550 nm": 54, "633 nm": 52, "650 nm": 52}, "permittivity_at_633_nm": {"ε1": 16, "ε2": 25}, "dip_in_reflectance": {"wavelength_nm": 670, "reflectance_percent": 51}, "interband_ε2": {"0.5 eV": 25, "0.75 eV": 24, "1 eV": 25, "1.25 eV": 23, "1.5 eV": 22, "2 eV": 25, "3 eV": 25, "5 eV": 13}, "colour_CIELAB": {"L*": 78, "a*": 0, "b*": -3, "C*": 3}, "sunlight_absorbed_by_an_opaque_piece_percent": 45, "daylight_through_a_10_nm_film_percent": 15, "width_of_hyperbolic_range_eV": null, "absorption_of_a_small_sphere_in_water_um2_per_um3": {"400 to 700 nm": 8.1, "700 to 1350 nm": 4.1}, "mean_interband_ε2_from_800_to_2500_nm": 24}, "ground_state": {"method": "r²SCAN", "program": "dft", "energy_above_hull_meV_per_atom": 0, "magnetic_order": "antiferromagnetic"}, "notes_on_the_results": {"notes": ["The free electrons' plasma energy is 4.41 eV (4.1 across c and 5.0 along c). The plasmon is given for light polarised along c, where the crystal conducts best. That polarisation's ε₁ first rises through zero at 1.30 eV, but with an ε₂ of 25 that is too damped to count as a plasmon. The lowest zero that is sharp, or has little loss, is the plasmon at 13.97 eV.", "Up to 8 eV, the mean ε₂ of the transitions between bands has a local peak of 29 at 2.7 eV. For light polarised along c, the ε₂ of the transitions between bands is already over 1 at 0.3 eV, the lowest energy that is looked at, so no onset is given. A clear window, in which it stays under 1 just above the plasmon, is looked for only where the plasmon lies under 5 eV.", "At 633 nm, depending on the polarisation, the reflectance runs from 49 to 56%, a contrast of 6 points by the unrounded values.", "The absorption of a small sphere of it in water has no strong, clear peak between 0.5 and 5 eV, but rises to 41 μm² per μm³ by 5 eV. The sphere's plasmon needs ε₁ near −3.5 and a small ε₂.", "From 2.84 eV to 4.04 eV, ε₁ is negative for one polarisation and positive for another, and that is the widest of several such stretches. But to count as hyperbolic it has to be larger in size than ε₂ in both, and no such range is 0.05 eV wide. Within that stretch it comes nearest at 3.38 eV, where ε is −3.6 + 22i across c and 3.8 + 20i along c.", "The order of its spins splits polarisations that the structure makes alike, so its contrast between polarisations and any hyperbolic range may owe something to that order, and aren't given as values."]}, "run_times": {"this_property": ["r²SCAN single point with independent-particle optics (8 atoms, 700 k-points, 350-point k-mesh for the optics, 142 bands, k·p interpolation between the k-points, spin-polarised): 80 s on 16 vCPUs (AMD EPYC)."]}}